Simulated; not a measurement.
{"formula": "Sc2NiIr", "space_group": "P4/mmm", "property": "orbital make-up of the electronic states", "method": {"name": "r²SCAN, with Löwdin's projections of the states", "program": "our DFT code", "known_error": "In our tests on 61 crystals, our DFT code and VASP agreed within 0.05 eV on a centre and 1 point on a share nine times in ten, but another choice of orbitals often changes a share by 10 to 60% of itself, and typically moves a centre by 0.1 eV, or by 0.3 for an early metal's d and 0.7 for a metal's p."}, "notes": ["Our DFT code projects the states on free atoms' orbitals, made orthogonal by Löwdin's method, and our own script averages over energy, so counts and shares are approximate.", "A shell's centre is the mean energy of the middle 80% of its filled states, over all its element's atoms, and its marks are the means around their 10% and 90% points. Its count includes its share of the bonds, so a formally empty shell has one too.", "Energies are from the Fermi level, and states are counted down to −12 eV, or −17 for Sc 3d. A shell may have gaps between its marks, so its centre is a mean and needn't be a level. Weight in a distant band can pull a mark far out, and the centre too.", "Densities of states are of both spins, and are converged to about 5%, except beside narrow peaks and in dips. Those at the Fermi level are averaged over about 0.1 eV, so beside a steep edge they take in its tail.", "The rest of the states lies in shells that aren't named, such as most elements' outer s, or in no orbital, as between the atoms. Most metals' empty p shells aren't projected on, so their neighbours' counts and shares take in part of that weight.", "The d shell of Sc is wide enough to take in part of the neighbours' states, so its weight in the filled states and at the Fermi level can be too high.", "These states are calculated without spin–orbit coupling, which would split Ir 5d."], "values": {"filled_shells": {"Sc 3d": {"electrons_per_atom": 1.9, "centre_eV": -2.63, "lower_mark_eV": -4.5, "upper_mark_eV": -0.7}, "Ni 3d": {"electrons_per_atom": 8.9, "centre_eV": -2.06, "lower_mark_eV": -2.9, "upper_mark_eV": -1.3}, "Ir 5d": {"electrons_per_atom": 8.1, "centre_eV": -3.16, "lower_mark_eV": -4.4, "upper_mark_eV": -1.8}}, "states_at_the_fermi_level_per_eV_per_atom": 0.52, "mean_states_per_eV_per_atom_in_ranges_from_the_fermi_level": {"−1.5 to 0 eV": 0.49, "−0.3 to 0 eV": 0.49, "0 to 0.3 eV": 0.53, "0 to 1.5 eV": 0.74}, "shares_at_the_fermi_level_percent": {"Sc 3d": 36, "Ni 3d": 24, "Ir 5d": 13, "the rest": 28}, "states_at_the_fermi_level_per_eV_per_atom_of_its_element": {"Sc 3d": 0.37, "Ni 3d": 0.49, "Ir 5d": 0.27}}, "structure": {"cell": {"a": 3.159, "c": 6.463}, "sites": [["Sc", "2g", 0, 0, 0.2456], ["Ni", "1c", 0.5, 0.5, 0], ["Ir", "1d", 0.5, 0.5, 0.5]], "relaxed_in": "r²SCAN", "starting_structure": "a calculated one from the Open Quantum Materials Database"}, "ground_state": {"method": "r²SCAN", "program": "our DFT code", "energy_above_hull_meV_per_atom": 30, "magnetic_order": "none"}, "notes_on_the_results": {"notes": ["Within 1.5 eV of the Fermi level the density of states, per eV and atom and averaged over about 0.1 eV, is highest (1.05) at +1.20 eV. Within 1.5 eV of the Fermi level it is lowest (0.35) at −0.65 eV.", "The remaining notes are on the crystal's structure and ground state.", "The crystal lies 30 meV per atom above another structure of this formula, one from the Materials Project in space group Fm-3m."]}, "run_times": {"this_property": ["Our DFT code, r²SCAN single point with density of states (4 atoms, 726 k-points, 4,410-point k-mesh for the density of states): 45 s on 4 vCPUs (Intel Xeon)."]}}